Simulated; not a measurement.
{"material": "LiSrGe2", "space_group": "Pnma (62)", "method": "Plane-wave PAW DFT in our DFT code, on a perfect, fully ordered crystal, which may really be disordered, or stable only at another pressure or temperature. The main method, r²SCAN, relaxed it at 0 K within its space group, and searched its primitive cell for a lower electronic or magnetic state. Its Fermi surface is in r²SCAN, PBEsol, LAK (the meta-GGA of Lebeda, Aschebrock and Kümmel), HSE06 and r²SCAN with spin–orbit coupling, all from that structure and any moments, with no further search. Spin–orbit coupling is left out unless it's named. The interpolated bands were cut into sheets at a row of energies, for a thermal mean at 295 K, and Chambers's formula was summed over the electrons' semiclassical orbits on them, without magnetic breakdown. Except in any section on phonons, the scattering isn't calculated. Every state is assumed to have either the same mean free path λ or the same relaxation time, whose size then cancels from the weak-field Hall coefficient.", "definitions": "The Hall tensor R is that of E = (R B) × J, and is negative for electrons. Its mean is a third of its trace. The Hall density is 1/|eR|, from that mean, and counts the carriers only for a single round pocket. ρλ is the resistivity times an equal path, and its mean is that of the mean conductivity. The Hall mobility is the size of the mean R over the mean resistivity, so in an anisotropic metal it mixes directions. It's left out where the anisotropy is extreme, or puts it above the mobility for every choice of axes. The ballistic conductance is per area of the named plane. x lies along a, y in the plane of a and b, and z at right angles to both.", "tests": "Our tests, as shares of a Hall tensor's largest component (or of 0.5e-10 m³/C, if that is more), for assumed scattering: in the main method, finer meshes and sheets moved about 4,000 metals' tensors at 0 K by a median 0.3%, about one in 100 by over 10%, and the worst by 56%. Our own sum over the triangles stands in for the orbits where the usual sheets failed, where ρλ differs over tenfold between directions, or where the tensors at 0 and 295 K lie very far apart. In PBEsol, VASP with BoltzTraP2 repeated 131 cells of up to 8 atoms within a median 2.5% for equal paths and 5% for equal times, though a tenth were over about 20% off, and the worst 73%. The finer settings moved the mean transverse magnetoresistance at 100 T nm by a median 0.3% of itself and up to 20%, where it's over 0.001%. HSE06's k-mesh is twice as coarse as the others', and neither it nor the phonons' meshes were tested.", "lab_check": "Our Hall coefficients missed their lab check, which was fixed beforehand for equal paths. In 15 nonmagnetic compounds at room temperature, two of them silicides and none an aluminide, the main method's differed from the measured ones by a median 59%, with one sign wrong, and 5 of 14 elements' signs were wrong too. For equal times the compounds' differed by 57%, with no sign wrong. With the phonons' own scattering they differed by 39%, with no sign wrong, in the 14 that gave a value. Most of the measurements are of films or were read off figures, and three doubtful ones were left out. Other studies of three of our worst misses, which we looked for only afterwards, differ from those used by up to tenfold and lie nearer to ours, so these figures may overstate our errors up to twofold.", "series": ["Crystals in Pnma with 4+4 Ge, 4 Li and 4 X in the primitive cell: Hall coefficients"], "doubts": ["Some of these results are doubtful; see the notes after them."], "with_the_phonons'_scattering": "Its phonons weren't calculated, so its stability is unchecked too.", "Hall_coefficient_at_295_K_for_assumed_scattering_1e-10_m3_C": {"r²SCAN": {"equal_mean_free_paths": {"field along a": -5.9, "field along b": -7.37, "field along c": -0.743, "mean": -4.67}, "equal_relaxation_times": {"field along a": -1.26, "field along b": -6.02, "field along c": 2.27, "mean": -1.67}}, "PBEsol": {"equal_mean_free_paths": {"field along a": -5.99, "field along b": -10.3, "field along c": -1.56, "mean": -5.96}, "equal_relaxation_times": {"field along a": -2.29, "field along b": -9.66, "field along c": 1.28, "mean": -3.56}}, "LAK": {"equal_mean_free_paths": {"field along a": -6.28, "field along b": -3.53, "field along c": -0.22, "mean": -3.34}, "equal_relaxation_times": {"field along a": -0.448, "field along b": -4.07, "field along c": 2.46, "mean": -0.687}}, "HSE06": {"equal_mean_free_paths": {"field along a": -6.31, "field along b": -4.86, "field along c": -0.359, "mean": -3.84}, "equal_relaxation_times": {"field along a": -1.45, "field along b": -5.43, "field along c": 2.29, "mean": -1.53}}, "r²SCAN with spin–orbit coupling": {"equal_mean_free_paths": {"field along a": -5.89, "field along b": -7.54, "field along c": -0.846, "mean": -4.76}, "equal_relaxation_times": {"field along a": -1.19, "field along b": -6.07, "field along c": 2.28, "mean": -1.66}}}, "its_mean_for_equal_paths": {"sign": "All 5 methods with a value have it negative, though they share that assumption.", "range_across_methods_1e-10_m3_C": 2.62, "as_percent_of_their_mean_size": 58.0}, "from_that_mean": {"r²SCAN": {"sign": "as of electrons", "Hall_density_1e22_per_cm3": 1.34, "Hall_density_per_atom": 0.309, "Hall_mobility_for_each_nm_of_path_cm2_V_s": 1.47}, "PBEsol": {"sign": "as of electrons", "Hall_density_1e22_per_cm3": 1.05, "Hall_density_per_atom": 0.243, "Hall_mobility_for_each_nm_of_path_cm2_V_s": 1.93}, "LAK": {"sign": "as of electrons", "Hall_density_1e22_per_cm3": 1.87, "Hall_density_per_atom": 0.432, "Hall_mobility_for_each_nm_of_path_cm2_V_s": 1.04}, "HSE06": {"sign": "as of electrons", "Hall_density_1e22_per_cm3": 1.62, "Hall_density_per_atom": 0.376, "Hall_mobility_for_each_nm_of_path_cm2_V_s": 1.2}, "r²SCAN with spin–orbit coupling": {"sign": "as of electrons", "Hall_density_1e22_per_cm3": 1.31, "Hall_density_per_atom": 0.304, "Hall_mobility_for_each_nm_of_path_cm2_V_s": 1.49}}, "by_band_in_r²SCAN_for_equal_paths": {"about": "The bands near the Fermi level, upwards in energy, but for those with next to no part. Two that a screw axis sticks together on a face of the zone count as one.", "bands": [{"percent_of_the_conductivity": 46.1, "part_of_the_mean_Hall_coefficient_1e-10_m3_C": 1.52}, {"percent_of_the_conductivity": 53.9, "part_of_the_mean_Hall_coefficient_1e-10_m3_C": -6.19}]}, "magnetoresistance": {"about": "The rise of the resistivity in a field, in % and to no finer than 0.001, for equal paths. It depends only on the field times the path. A mean is over fields and currents along x, y and z. These values have no lab check.", "transverse_mean": {"r²SCAN": {"100 T nm": 0.73, "1000 T nm": 37.0}, "PBEsol": {"100 T nm": 0.79, "1000 T nm": 37.0}, "LAK": {"100 T nm": 0.71, "1000 T nm": 36.0}, "HSE06": {"100 T nm": 0.75, "1000 T nm": 37.0}, "r²SCAN with spin–orbit coupling": {"100 T nm": 2.3, "1000 T nm": 60.0}}, "longitudinal_mean": {"r²SCAN": {"100 T nm": 0.42, "1000 T nm": 13.0}, "PBEsol": {"100 T nm": 0.42, "1000 T nm": 13.0}, "LAK": {"100 T nm": 0.44, "1000 T nm": 14.0}, "HSE06": {"100 T nm": 0.47, "1000 T nm": 14.0}, "r²SCAN with spin–orbit coupling": {"100 T nm": 0.38, "1000 T nm": 7.2}}, "in_r²SCAN_at_100_T_nm": {"field along x": {"current along x": 0.21, "current along y": 0.085, "current along z": 0.95}, "field along y": {"current along x": 0.59, "current along y": 0.061, "current along z": 1.5}, "field along z": {"current along x": 0.97, "current along y": 0.28, "current along z": 0.98}}}, "Fermi_surface": {"r²SCAN": {"rho_lambda_1e-16_ohm_m2": {"along a": 25.1, "along b": 22.0, "along c": 115.0, "mean": 31.9}, "mean_speed_1e5_m_s": 6.39, "ballistic_conductance_1e15_S_m2": {"(001)": 0.108, "(100)": 0.287, "(010)": 0.306, "(110)": 0.283, "(101)": 0.25, "(011)": 0.288, "(111)": 0.272}}, "PBEsol": {"rho_lambda_1e-16_ohm_m2": {"along a": 24.6, "along b": 21.5, "along c": 98.3, "mean": 30.8}, "mean_speed_1e5_m_s": 5.94, "ballistic_conductance_1e15_S_m2": {"(001)": 0.121, "(100)": 0.292, "(010)": 0.31, "(110)": 0.293, "(101)": 0.254, "(011)": 0.293, "(111)": 0.281}}, "LAK": {"rho_lambda_1e-16_ohm_m2": {"along a": 26.1, "along b": 21.6, "along c": 120.0, "mean": 32.3}, "mean_speed_1e5_m_s": 6.52, "ballistic_conductance_1e15_S_m2": {"(001)": 0.103, "(100)": 0.28, "(010)": 0.309, "(110)": 0.282, "(101)": 0.244, "(011)": 0.29, "(111)": 0.271}}, "HSE06": {"rho_lambda_1e-16_ohm_m2": {"along a": 25.8, "along b": 21.5, "along c": 114.0, "mean": 31.9}, "mean_speed_1e5_m_s": 7.12, "ballistic_conductance_1e15_S_m2": {"(001)": 0.108, "(100)": 0.282, "(010)": 0.31, "(110)": 0.285, "(101)": 0.247, "(011)": 0.292, "(111)": 0.273}}, "r²SCAN with spin–orbit coupling": {"rho_lambda_1e-16_ohm_m2": {"along a": 25.1, "along b": 22.0, "along c": 116.0, "mean": 31.9}, "mean_speed_1e5_m_s": 6.39, "ballistic_conductance_1e15_S_m2": {"(001)": 0.107, "(100)": 0.286, "(010)": 0.305, "(110)": 0.283, "(101)": 0.249, "(011)": 0.287, "(111)": 0.271}}}, "at_0_K": {"Hall_coefficient_1e-10_m3_C": {"r²SCAN": {"equal_mean_free_paths": {"field along a": -7.53, "field along b": -6.28, "field along c": -0.953, "mean": -4.92}, "equal_relaxation_times": {"field along a": -1.24, "field along b": -6.82, "field along c": 2.21, "mean": -1.95}}}, "largest_change_of_a_component_with_finer_meshes_and_sheets_in_r²SCAN": {"equal_mean_free_paths": {"1e-10_m3_C": 0.063, "percent_of_the_largest_component": 0.8}, "equal_relaxation_times": {"1e-10_m3_C": 0.018, "percent_of_the_largest_component": 0.3}}}, "copper_calculated_likewise": {"Hall_coefficient_at_295_K_1e-10_m3_C": {"with_the_phonons'_scattering": {"r²SCAN": -0.399, "PBEsol": -0.389, "RPBE": -0.477}, "equal_mean_free_paths": {"r²SCAN": -0.357, "PBEsol": -0.358, "LAK": -0.35, "HSE06": -0.375}, "equal_relaxation_times": {"r²SCAN": -0.452, "PBEsol": -0.453, "LAK": -0.444, "HSE06": -0.472}}, "transverse_magnetoresistance_at_100_T_nm_percent": {"r²SCAN": 0.027, "PBEsol": 0.027, "LAK": 0.027, "HSE06": 0.028}}, "structure_in_r²SCAN": {"conventional_cell": {"lengths_A": [7.1623, 4.4663, 11.5773], "angles_deg": [90.0, 90.0, 90.0]}, "primitive_vectors_A": [[7.1623, 0.0, 0.0], [0.0, 4.4663, 0.0], [0.0, 0.0, 11.5773]], "fractional_sites": [["Li", 0.1234, 0.25, 0.0607], ["Li", 0.3766, 0.75, 0.5607], ["Li", 0.8766, 0.75, 0.9393], ["Li", 0.6234, 0.25, 0.4393], ["Sr", 0.1365, 0.25, 0.356], ["Sr", 0.3635, 0.75, 0.856], ["Sr", 0.8635, 0.75, 0.644], ["Sr", 0.6365, 0.25, 0.144], ["Ge", 0.0366, 0.25, 0.8386], ["Ge", 0.4634, 0.75, 0.3386], ["Ge", 0.9634, 0.75, 0.1614], ["Ge", 0.5366, 0.25, 0.6614], ["Ge", 0.1929, 0.25, 0.6452], ["Ge", 0.3071, 0.75, 0.1452], ["Ge", 0.8071, 0.75, 0.3548], ["Ge", 0.6929, 0.25, 0.8548]]}, "notes_on_the_results": {"doubts": ["For a field along at least one axis, the Hall coefficient's sign depends on the scattering.", "In r²SCAN its ρλ differs 5.2-fold between directions, so a polycrystal's Hall coefficient can lie far from this mean."]}, "run_times": ["r²SCAN relaxation of the crystal, with a search for lower electronic states, in our DFT code (16 atoms): 131 s on 32 vCPUs (AMD EPYC).", "r²SCAN Fermi sheets at 295 K, with their orbits in a magnetic field, in our DFT code (16 atoms): 62 s on 16 vCPUs (AMD EPYC).", "r²SCAN Fermi sheets at 0 K, with their orbits in a magnetic field, in our DFT code, 2 runs (16 atoms): 85 to 97 s each on 16 vCPUs (AMD EPYC 9755, Intel Xeon).", "PBEsol Fermi sheets at 295 K, with their orbits in a magnetic field, in our DFT code (16 atoms): 181 s on 16 vCPUs (Intel Xeon).", "LAK Fermi sheets at 295 K, with their orbits in a magnetic field, in our DFT code (16 atoms): 59 s on 16 vCPUs (AMD EPYC).", "HSE06 Fermi sheets at 295 K, with their orbits in a magnetic field, in our DFT code (16 atoms): 274 s on 16 vCPUs (Intel Xeon).", "r²SCAN with spin–orbit coupling Fermi sheets at 295 K, with their orbits in a magnetic field, in our DFT code (16 atoms): 672 s on 16 vCPUs (Intel Xeon)."]}